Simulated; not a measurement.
{"title": "SiF₂ leaving (*Ge)₂SiF₂, on Si(100)-(2×1), with one F on each dimer atom (after 1 F₂)", "sort": "desorption of a product", "process": "chemical etching, by neutral molecules or atoms in a vacuum, with no ions, light or solvent", "equation": "(*Ge)₂SiF₂ → the surface without it + SiF₂(g)", "notation": "A star marks an atom that is bound to the rest of the solid, a dot a dangling bond, and (g) one molecule or atom in the gas.", "surface": "Si(100)-(2×1), with one F on each dimer atom. Ge took the place of three of the Si atoms that bind the reacting atom to the solid. The surface had already been through (*Ge)₂(*GeF)SiF + F₂(g) → (*Ge)₂SiF₂ + *GeF₂. Each earlier step gave the lowest such product that a search found, whatever its barrier.", "series": [{"series": "A surface atom desorbs with its end groups (the surface: Si(100)-(2×1), with one F on each dimer atom; the site: 1; the atom's end groups: F₂; the atom's bonds to the solid: 2; the earlier steps: 1 × F₂; what leaves with it: F₂)", "what_changes": "the atom's replaced neighbours", "here": "3 Ge"}, {"series": "A surface atom desorbs with its end groups (the surface: Si(100)-(2×1), with one X on each dimer atom; the site: 1; the atom's end groups: X₂; the atom's bonds to the solid: 2; the earlier steps: 1 × X₂; the atom's replaced neighbours: 3 Ge; what leaves with it: X₂)", "what_changes": "the halogen X", "here": "F"}], "method": {"slab": "The slab was cut from the bulk crystal, with 7 atomic layers and an H-capped back. The lowest 2 layers and their H are held. For this record DFT relaxed all but the 32 held atoms of the slab's 82 (Ge₃Si₅₃H₁₆F₁₀), in a periodic cell of 10.87 by 10.87 Å at 90° (1.18 nm²) that is 25 Å high.", "dft": "Plane-wave PAW DFT, with a cutoff of 570 eV (around which the plane waves fade out), a 2×2 mesh of k-points shifted from Γ by 0.5 and 0.5 of a step, Gaussian smearing of 0.01 eV and a dipole correction. Each gas is one molecule in a box, at the same cutoff. Structures were converged on r²SCAN+rVV10's own forces, to 0.03 eV/Å unless a doubt says otherwise, by our optimiser, in which a learned potential only chooses the next point. Each energy is then a single point with a search for lower electronic states, magnetic ones included. The values in HSE06-D3(BJ), rev-vdW-DF2 and RPBE are such single points on r²SCAN+rVV10's structures, and not those methods' own minima or saddles. RPBE has no dispersion term, so can put a state that dispersion binds, as it does a large adsorbed molecule, far too high.", "search": "Paths were searched with the potential PET-MAD (PET-MAD-S 1.6, learned from r²SCAN without spin), with D3(BJ) added. From 2 choices of reacting atoms it relaxed 95 poses with the bonds half made, tried to climb from 6 of them to saddles, and drove the bonds from 10 other starts, and found 5 paths, repeats included. The choices were of these sorts: directly; with its two neighbours drawn together. 2 of the lowest paths were then tried in DFT. The record gives the lowest, preferring those without side reactions. A lower path, or another reaction altogether, may exist. Beside those counts, a second search from 23 new starts, with another learned potential, offered DFT two further paths. The path that is given came from it. The lowest product was also sought by a second search, from new starts.", "clusters": "A value “on a cluster” is the slab's in HSE06-D3(BJ), plus the named method's less HSE06-D3(BJ)'s on H18F2Ge2Si10, which is cut from each structure around the reacting atoms, with H on its 18 cut bonds. A gas is its own cluster. Those runs are the DFT code's, all-electron and scalar-relativistic, with the functionals in x2c-TZVPPall with added diffuse functions, and with no counterpoise correction. Whatever the cluster leaves out, such as most of a molecule's binding by dispersion, stays the hybrid's. As a test of the cut, the change from r²SCAN+rVV10 to HSE06-D3(BJ) in the reaction energy differs by 0.03 eV between cluster and slab, or 1% of that value.", "zero_point_terms": "They are harmonic, from the vibrations of 11 atoms at and around the reacting bonds, with all the others held."}, "known_errors": ["Against seven measured activation energies of eliminations from silanes, halodisilanes and germanes in the gas, r²SCAN+rVV10 with zero-point terms was off by 0.18 eV on average (8%), and missed our mark on the changes between like reactions (0.28 eV off, or about 100% of their mean size). On those molecules ωB97M-V (7%) and CCSD(T) (5%) met our marks. Taking SiF₂, SiCl₂, GeCl₂ or GeBr₂ out of a whole dimer on a perfect (100) terrace needed about twice the energy that their measured desorption temperatures imply (2.1 eV or 93% more, for an assumed prefactor of 10¹⁴ per second), which missed our mark, so a real face probably loses them by another route.", "In a random 44 steps with a whole barrier, a harder search from another seed moved that by a mean 0.04 eV (3%), and lowered no highest saddle by over 0.05 eV, but in two it found only a barrier 0.3 or 0.5 eV (5 or 48%) higher. Of eight with a partial or stray path, it lowered one by 1.05 eV (75% of those barriers' mean). Of 11 with no barrier, it gave a saddle in one. ", "Energies are electronic ones, extrapolated to no smearing, with no zero-point, thermal or entropy terms and no spin–orbit coupling. They hold for this slab and coverage, and the slab's size wasn't varied for this case.", "A surface that earlier steps prepared may not be in its lowest form. "], "doubts": ["Some of these results are doubtful; see the notes after them."], "reacting_bonds": {"mechanism_searched": "The reacting Si atom and its F₂ are drawn away from every atom that holds them.", "site_and_mechanism": "directly", "bonds_to_break": ["Si49–Ge41", "Si49–Ge48"]}, "outcome": "No saddle was found. The path rose to a shallow minimum 2.55 eV above its start. So as far as it was followed, the step needs only the rise to the products apart. The rest of the way to the gas wasn't calculated.", "values": [{"quantity": "rise with no saddle", "definition": "The energy of the products apart less that of the surface before the step. r²SCAN+rVV10 found no saddle on the way. The other methods didn't test for one.", "eV": {"r²SCAN+rVV10": 2.98, "HSE06-D3(BJ)": 2.97, "rev-vdW-DF2": 2.23, "RPBE": 1.5, "ωB97M-V on a cluster": 2.84}, "agreement": "The slab's 3 methods with dispersion span 0.75 eV, or 25% of r²SCAN+rVV10's value.", "zero_point_term_to_add_eV": {"r²SCAN+rVV10": -0.1}}, {"quantity": "largest rise", "definition": "Each method's own largest rise from one state to a later one, between the reactants and the products, among the states that it calculated. In r²SCAN+rVV10 it's from the surface before the step to the products apart.", "eV": {"r²SCAN+rVV10": 2.98, "HSE06-D3(BJ)": 2.97, "rev-vdW-DF2": 2.23, "RPBE": 1.63, "ωB97M-V on a cluster": 2.84}, "agreement": "The slab's 3 methods with dispersion span 0.75 eV, or 25% of r²SCAN+rVV10's value.", "zero_point_term_to_add_eV": {"r²SCAN+rVV10": -0.1}}, {"quantity": "reaction energy", "definition": "The energy of the products apart less that of the surface before the step. It's negative where the step releases energy. The surface after is the lowest of 2 relaxed forms.", "eV": {"r²SCAN+rVV10": 2.98, "HSE06-D3(BJ)": 2.97, "rev-vdW-DF2": 2.23, "RPBE": 1.5, "ωB97M-V on a cluster": 2.84}, "agreement": "The slab's 3 methods with dispersion agree on the sign, and span 0.75 eV, or 25% of r²SCAN+rVV10's value. RPBE, without dispersion, has the same sign as r²SCAN+rVV10.", "zero_point_term_to_add_eV": {"r²SCAN+rVV10": -0.1}}, {"quantity": "reaction energy before anything leaves", "definition": "The energy of the path's end less that of the surface before the step.", "eV": {"r²SCAN+rVV10": 2.55, "HSE06-D3(BJ)": 2.53, "rev-vdW-DF2": 1.88, "RPBE": 1.63, "ωB97M-V on a cluster": 2.41}, "agreement": "The slab's 3 methods with dispersion agree on the sign, and span 0.67 eV, or 26% of r²SCAN+rVV10's value. RPBE, without dispersion, has the same sign as r²SCAN+rVV10.", "zero_point_term_to_add_eV": {"r²SCAN+rVV10": -0.08}}, {"quantity": "desorption energy of what leaves"}], "notes": ["A separate search over sites and conformers found no product of this equation alone that lies more than 0.05 eV below this path's."], "states": {"about": "All of these are r²SCAN+rVV10's, unless a key names another method. An atom's number is its place in the cell, and a bonded neighbour is any atom within about 1.3 times the sum of the covalent radii, which at a saddle can be a mere contact. Energies count from the surface before the step, with any arriving gas far away. Bader's charges are left out where their basins were doubtful, and on a slab with covalent bonds between like atoms, where their signs can mislead. Löwdin's are on another scale, and are too positive by the electrons that their orbitals miss, as their mean shows. A slab's gap and edges are those of the whole thin slab at its k-points, surface states and underside included, so they aren't the material's own. Those points omit Γ, so they can overstate even the slab's gap, and serve only to compare states. Where a molecule has no bound empty level, its LUMO is a state of its box. The dipole is the whole cell's, and is positive where its positive end is on top.", "in_order": [{"state": "the surface before the step", "is": "a minimum", "energy_eV": 0.0, "lengths_Å": {"Si49–Ge41": 2.37, "Si49–Ge48": 2.37}, "bonded_neighbours_Å": {"Ge41": "Si49 2.37, Si50 2.39, Si37 2.39, Si34 2.40", "Ge48": "Si49 2.37, Si56 2.39, Si36 2.39, Si33 2.40", "Si49": "F81 1.58, F73 1.60, Ge48 2.37, Ge41 2.37"}, "loewdin_charges_e": {"Ge41": -0.22, "Ge48": -0.22, "Si49": 1.3, "mean of all atoms": 0.04}, "gap_eV": {"r²SCAN+rVV10": 1.44, "HSE06-D3(BJ)": 1.89}, "band_edges_from_the_vacuum_eV": {"r²SCAN+rVV10": {"highest_filled": -6.83, "lowest_empty": -5.39}, "HSE06-D3(BJ)": {"highest_filled": -7.21, "lowest_empty": -5.32}}, "dipole_e_Å": -1.12}, {"state": "the path's start", "is": "a minimum", "energy_eV": 0.0, "lengths_Å": {"Si49–Ge41": 2.37, "Si49–Ge48": 2.37}}, {"state": "the path's end", "is": "a minimum", "energy_eV": 2.55, "lengths_Å": {"Si49–Ge41": 4.97, "Si49–Ge48": 4.29}, "bonded_neighbours_Å": {"Ge41": "Si37 2.41, Si34 2.43, Si50 2.51", "Ge48": "Si36 2.40, Si33 2.42, Si56 2.50", "Si49": "F81 1.59, F73 1.63"}, "loewdin_charges_e": {"Ge41": -0.07, "Ge48": -0.03, "Si49": 1.09, "mean of all atoms": 0.04}, "gap_eV": {"r²SCAN+rVV10": 0.85, "HSE06-D3(BJ)": 1.27}, "dipole_e_Å": -0.94}, {"state": "the surface after the step", "is": "a minimum", "bonded_neighbours_Å": {"Ge41": "Si37 2.41, Si34 2.43, Si50 2.50", "Ge48": "Si36 2.41, Si33 2.43, Si56 2.50"}, "loewdin_charges_e": {"Ge41": -0.06, "Ge48": -0.06, "mean of all atoms": 0.04}, "gap_eV": {"r²SCAN+rVV10": 0.83, "HSE06-D3(BJ)": 1.24}, "band_edges_from_the_vacuum_eV": {"r²SCAN+rVV10": {"highest_filled": -6.83, "lowest_empty": -6.0}, "HSE06-D3(BJ)": {"highest_filled": -7.18, "lowest_empty": -5.94}}, "dipole_e_Å": -1.04}, {"state": "the leaving gas", "is": "a molecule of SiF₂", "bonded_neighbours_Å": {"Si49": "F73 1.60, F81 1.60"}, "loewdin_charges_e": {"Si49": 1.11, "mean of all atoms": 0.06}, "homo_lumo_gap_eV": {"r²SCAN+rVV10": 4.47, "HSE06-D3(BJ)": 5.38}}]}, "structures": {"about": "Positions in Å of the reacting groups and the atoms that hold them, with the vacuum along +z. The minima and saddles are r²SCAN+rVV10's. The slab is periodic in its plane, so two bonded atoms may be printed a cell apart.", "the path's start": "Si33 -0.04 5.44 12.42; Si34 2.72 8.19 12.42; Si36 2.75 2.73 12.29; Si37 5.42 5.41 12.29; Ge41 4.15 6.80 13.76; Ge48 1.36 4.01 13.76; Si49 2.61 5.55 15.05; Si50 5.99 7.69 14.99; Si56 0.47 2.16 14.99; F73 1.55 6.61 15.59; F81 3.27 4.89 16.32", "the path's end": "Si33 0.01 5.48 12.47; Si34 2.68 8.14 12.46; Si36 2.77 2.76 12.25; Si37 5.38 5.40 12.26; Ge41 3.85 6.47 13.78; Ge48 1.68 4.29 13.76; Si49 0.66 6.00 17.56; Si50 5.78 7.51 14.97; Si56 0.65 2.36 14.97; F73 0.10 5.59 16.09; F81 -0.72 6.15 18.34"}, "notes_on_the_results": {"doubts": ["Another proposed path, which might be lower, came to nothing in DFT. What was to leave only moved into another bond."]}, "run_times": ["r²SCAN+rVV10 relaxation, with the learned potential PET-MAD choosing the steps, 8 runs (79 to 82 atoms): 29 to 100 s each on 16 vCPUs (AMD EPYC).", "r²SCAN+rVV10 single point, with a search for lower electronic states, 11 runs (79 to 82 atoms): 52 to 211 s each on 16 vCPUs (AMD EPYC, Intel Xeon).", "search for the lowest product with the learned potential PET-MAD and D3(BJ), 2 runs (82 atoms): 81 to 293 s each on 16 vCPUs (AMD EPYC).", "r²SCAN+rVV10 relaxation of a molecule in the DFT code, with the learned potential PET-MAD choosing the steps, 2 runs (2 to 3 atoms): 16 to 33 s each on 8 vCPUs (AMD EPYC).", "r²SCAN+rVV10 single point of a molecule in the DFT code, with a search for lower electronic states, 2 runs (2 to 3 atoms): 18 to 19 s each on 8 vCPUs (AMD EPYC).", "relaxations with the learned potential PET-MAD and D3(BJ) (82 atoms): 124 s on 8 vCPUs (AMD EPYC).", "search for the step's paths with the learned potential PET-MAD and D3(BJ) (82 atoms): 1,568 s on 16 vCPUs (AMD EPYC).", "starts for a second search with the learned potential PET-MAD and D3(BJ) (82 atoms): 121 s on 8 vCPUs (AMD EPYC).", "searches for saddles and their ends with a learned potential, and not DFT (82 atoms): 41 s on one shared H100.", "single points on a second search's paths with the learned potential PET-MAD and D3(BJ) (82 atoms): 35 s on 4 vCPUs (AMD EPYC).", "r²SCAN+rVV10 search for saddles and their ends in the DFT code, with the learned potential PET-MAD choosing the steps (82 atoms): 8,850 s on 16 vCPUs (AMD EPYC).", "first guesses at the step's saddles with the learned potential PET-MAD and D3(BJ) (82 atoms): 179 s on 16 vCPUs (AMD EPYC).", "relaxations with a learned potential, and not DFT (79 atoms): 7 s on one shared H100.", "checks of the proposed structures with the learned potential PET-MAD and D3(BJ) (82 atoms): 24 s on 8 vCPUs (AMD EPYC).", "rev-vdW-DF2 single point of a molecule in the DFT code, with a search for lower electronic states (3 atoms): 11 s on 8 vCPUs (AMD EPYC).", "RPBE single point of a molecule in the DFT code, with a search for lower electronic states (3 atoms): 7 s on 8 vCPUs (AMD EPYC).", "HSE06-D3(BJ) single point of a molecule in the DFT code, with a search for lower electronic states (3 atoms): 13 s on 8 vCPUs (AMD EPYC).", "rev-vdW-DF2 single point, with a search for lower electronic states (82 atoms): 83 s on 16 vCPUs (AMD EPYC).", "RPBE single point, with a search for lower electronic states (82 atoms): 38 s on 16 vCPUs (AMD EPYC).", "HSE06-D3(BJ) single point, with a search for lower electronic states (82 atoms): 15 s on one H200.", "rev-vdW-DF2 single points on 2 structures in the DFT code, with a search for lower electronic states (82 atoms): 137 s on 16 vCPUs (AMD EPYC).", "RPBE single points on 2 structures in the DFT code, with a search for lower electronic states (82 atoms): 200 s on 16 vCPUs (Intel Xeon).", "HSE06-D3(BJ) single points on 2 structures in the DFT code, with a search for lower electronic states (82 atoms): 27 s on one H200.", "r²SCAN+rVV10 force constants by finite differences in the DFT code, 3 runs (79 to 82 atoms): 326 to 670 s each on 16 vCPUs (AMD EPYC).", "r²SCAN+rVV10 force constants by finite differences in the DFT code (3 atoms): 45 s on 8 vCPUs (AMD EPYC).", "single points of a molecule or a capped cluster in HSE06-D3(BJ), ωB97M-V, r²SCAN+rVV10, in a triple-zeta basis, in the DFT code, 4 runs (3 to 32 atoms): 4 to 61 s each on 8 vCPUs (AMD EPYC, Intel Xeon)."]}